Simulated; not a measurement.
{"formula": "KMnH2BP2O9", "space_group": "P2_1/c", "property": "refractive index and optical absorption", "method": {"name": "r²SCAN+U by independent particles, moved to HSE06's gap, without excitons, local fields, phonons or spin–orbit coupling", "program": "dft", "known_error": "We have no test on magnets, and in our tests on 54 other crystals with direct gaps over 1.2 eV, it missed the refractive index measured below the gap by 3% on average."}, "notes": ["In a magnet one shift for all transitions is crude, and those within an ion's own shell, which colour many such crystals, are missing.", "The onsets share the error of HSE06's gap. We have no test on such salts of divalent manganese, and in our tests on ten ionic halides without moments, to which it gave 4 to 6 eV, HSE06 was 1.1 to 2.6 eV narrower than the measured band gap.", "The remaining notes are on the crystal's structure and ground state.", "In our tests on oxides of divalent Mn or Ni, the gap in r²SCAN with a U was mostly too narrow, by up to 1.8 eV.", "r²SCAN+U can choose the wrong magnetic order, or give one to a crystal that really has none."], "values": {"refractive_index_at_long_wavelengths": 1.57, "electronic_permittivity": 2.46, "refractive_index_at_589_nm": 1.58, "refractive_index_at_589_nm_by_polarisation": {"at 34° from c": 1.56, "along b": 1.58, "at 15° from a": 1.6}, "birefringence_at_long_wavelengths": 0.031, "birefringence_at_589_nm": 0.032, "abbe_number": 79, "onset_of_direct_absorption_at_1_per_μm_eV": 6.31, "onset_above_band_gap_eV": 0.63, "onset_of_direct_absorption_at_10_per_μm_eV": 8.38, "direct_absorption_at_589_nm_per_μm": 0, "efficiency_of_an_ideal_solar_cell_0.5_μm_thick_by_direct_absorption_percent": 0.0}, "structure": {"cell": {"a": 6.66, "b": 12.081, "c": 9.802, "beta": 109.12}, "sites": [["K", "4e", 0.1561, 0.1693, 0.1227], ["Mn", "4e", 0.3928, 0.0848, 0.5919], ["H", "4e", 0.227, 0.675, 0.7165], ["H", "4e", 0.3656, 0.6238, 0.2045], ["B", "4e", 0.2724, 0.5341, 0.3464], ["P", "4e", 0.0663, 0.5723, 0.8326], ["P", "4e", 0.5015, 0.6651, 0.566], ["O", "4e", 0.0435, 0.5287, 0.2635], ["O", "4e", 0.0701, 0.1145, 0.5829], ["O", "4e", 0.0835, 0.6687, 0.7281], ["O", "4e", 0.2908, 0.5344, 0.9181], ["O", "4e", 0.2891, 0.6245, 0.4511], ["O", "4e", 0.3326, 0.0714, 0.9224], ["O", "4e", 0.402, 0.5536, 0.2536], ["O", "4e", 0.4136, 0.2323, 0.4819], ["O", "4e", 0.4615, 0.6813, 0.7093]], "relaxed_in": "r²SCAN+U (U = 1.7 eV on Mn)", "starting_structure": "a calculated one from the Materials Project"}, "ground_state": {"method": "r²SCAN+U", "program": "dft", "energy_above_hull_meV_per_atom": 0, "magnetic_order": "antiferromagnetic"}, "notes_on_the_results": {"notes": ["Every transition is moved up by 1.05 eV, which makes the least direct gap 5.68 eV, as in HSE06. That is also its band gap.", "The transition across r²SCAN+U's least direct gap is forbidden or nearly so: its Kane energy 2|p|²/m is under 0.01 eV. The first transition at that point whose mean Kane energy is 1 eV or more lies 2.45 eV higher.", "Direct absorption that is under 1 per μm, but can still matter in a thick piece, begins at the least direct gap of 5.68 eV.", "Some polarisation reaches 1 per μm at 6.29 eV, and at 6.42 eV all of them do, a spread of 0.13 eV. The first polarisation lies nearly perpendicular to the bc plane and the last along b, 90° apart. In between, the strongest absorption falls back to 1.1 per μm, at 6.40 eV."]}, "run_times": {"this_property": ["HSE06 single point (128 atoms, 4 k-points, spin-polarised): 1.9 min on 32 vCPUs (Intel Xeon).", "r²SCAN+U single point with independent-particle optics (128 atoms, 24 k-points, 750 bands, k·p interpolation between the k-points, spin-polarised): 11 min on 16 vCPUs (AMD EPYC).", "r²SCAN+U single point with independent-particle optics (128 atoms, 24 k-points, 1 k-point for the optics, 260 empty bands, spin-polarised): 6.2 min on 16 vCPUs (AMD EPYC).", "Together these used 5.5 vCPU-hours."]}}